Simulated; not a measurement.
{"formula": "Rb3GeCl7", "space_group": "P4/mbm", "property": "relaxed structure and formation energy", "method": {"name": "r²SCAN+rVV10", "program": "dft"}, "notes": ["A learned potential took the relaxation's first steps, and DFT finished it. No distortion of lower symmetry was looked for, except any that an order of spins or orbitals brings, so the crystal may be unstable against one.", "The hull is built from a list of measured and predicted phases of these elements, in the same method. Most of those were relaxed by a learned potential and then loosely by DFT, which in a few left the potential's cell as it was.", "A label such as Rb1 counts that element's sites, in the structure's order.", "The formation energy is relative to bcc Rb, diamond Ge and Cl₂ molecules.", "Our list of phases has no other structure of this formula, so none was compared.", "The gap of a halide in r²SCAN+rVV10 is typically 25 to 35% too narrow, by our tests."], "values": {"formation_energy_eV_per_atom": -1.766, "energy_above_hull_meV_per_atom": 46, "cohesive_energy_eV_per_atom": 3.2, "band_gap_eV": 2.58, "gap_is_direct": false, "least_direct_gap_eV": 2.6, "density_g_per_cm3": 3.04, "volume_Å3_per_atom": 28.67, "magnetic_order": "none", "dimensions_of_bonding": 3, "is_polar": false, "nearest_neighbours_Å": {"Ge–Cl": 2.27, "Rb–Cl": 3.29}, "neighbours": {"Rb1": "6 Cl (2 at 3.43 and 4 at 3.57 Å) [RbCl₆ octahedron; 8 more Cl at 4.17 Å]", "Rb2": "10 Cl at 3.29 to 3.53 Å", "Ge": "6 Cl (2 at 2.27 and 4 at 2.31 Å) [GeCl₆ octahedron]", "Cl1": "6 Rb (2 at 3.43 and 4 at 3.53 Å)", "Cl2": "1 Ge at 2.27 Å and 4 Rb (2 at 3.43 and 2 at 3.57 Å)", "Cl3": "1 Ge at 2.31 Å and 3 Rb (1 at 3.29 and 2 at 3.39 Å)"}, "lowest_mixture_of_other_formulas": [{"formula": "Rb2GeCl6", "space_group": "Fm-3m", "share_of_atoms": 0.818, "formation_energy_eV_per_atom": -1.708, "structure_is_by_analogy": true}, {"formula": "RbCl", "space_group": "Pm-3m", "share_of_atoms": 0.182, "formation_energy_eV_per_atom": -2.282, "structure_is_from": "the Materials Project"}], "energy_above_that_mixture_meV_per_atom": 46}, "structure": {"cell": {"a": 9.59, "c": 6.857}, "sites": [["Rb", "2a", 0, 0, 0], ["Rb", "4h", 0.1768, 0.6768, 0.5], ["Ge", "2d", 0, 0.5, 0], ["Cl", "2b", 0, 0, 0.5], ["Cl", "4g", 0.1676, 0.6676, 0], ["Cl", "8k", 0.3809, 0.8809, 0.2406]], "relaxed_in": "r²SCAN+rVV10", "before_relaxation": {"source": "a calculated one from the Open Quantum Materials Database", "space_group": "P4/mbm", "cell": {"a": 9.747, "c": 6.98}, "sites": [["Rb", "2a", 0, 0, 0], ["Rb", "4h", 0.1766, 0.6766, 0.5], ["Ge", "2d", 0, 0.5, 0], ["Cl", "2b", 0, 0, 0.5], ["Cl", "4g", 0.1672, 0.6672, 0], ["Cl", "8k", 0.3816, 0.8816, 0.2386]]}}, "notes_on_the_results": {"notes": ["The RbCl in the mixture lies 5 meV per atom below its usual form, which is in space group Fm-3m (COD 9009736).", "No moments survive from a start with parallel spins.", "The band gap is indirect, from M to Γ. The least direct gap lies at Γ."], "on_the_method": {"known_error": "On compounds with a large volume per atom in our tests, it missed measured formation enthalpies by 0.06 eV per atom and volumes by 1.7% on average. Its competing phases and elements may have used any of our builds. Put on one zero, their energies agreed within 0.13 meV per atom in nine of ten, but about one magnetic run in fifty ended in another state."}}, "run_times": {"relaxation_and_ground_state": ["The learned potential PET-MAD, first guess at the structure, which DFT may not use (22 atoms): 9 s on 4 vCPUs (AMD EPYC).", "r²SCAN+rVV10 single point (22 atoms, 16 k-points, spin-polarised): 28 s on 4 vCPUs (Intel Xeon).", "r²SCAN+rVV10 single point (22 atoms, 72 k-points): 11 s on 16 vCPUs (Intel Xeon).", "r²SCAN+rVV10 relaxation (22 atoms, 16 k-points, 5 steps): 12 s on 16 vCPUs (Intel Xeon).", "r²SCAN+rVV10 single point with band energies, 2 runs (22 atoms, 16 k-points): 12 s (bands at 13 k-points) and 17 s (bands at 37 k-points) on 16 vCPUs (Intel Xeon).", "Together these used 16 vCPU-minutes."]}}